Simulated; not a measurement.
{"formula": "LiGaO2", "space_group": "Pna2_1", "property": "the electronic and static permittivities, Born charges and optical vibrations at Γ", "method": {"name": "the dielectric response, starting from the crystal as relaxed in r²SCAN", "program": "our DFT code", "run_in": "r²SCAN", "as_run": ["Our DFT code calculated the response to a field and the vibrations at Γ by perturbation theory in r²SCAN, for the relaxed crystal."], "by_quantity": ["birefringence: r²SCAN, of the electrons alone, at long wavelengths; in size", "refractive index: r²SCAN, of the electrons alone, at long wavelengths"], "in_general": "Perturbation theory gives the electronic permittivity and, except in most magnets, the Born charges. Where it can't take the ground state's functional, another stands in. Harmonic vibrations give the ions' part. Against measurements, r²SCAN's electronic permittivity was typically 5% off (HSE06's 2%), at worst 31% high or 66% low, and the top frequency 3%. Across 120 crystals, r²SCAN's static permittivity was typically 4% off below 20, and 21% above. Our DFT code gives the electrons' response and force constants. A repeat uses VASP. Our own scripts take slopes where runs give only forces or Berry phases, impose symmetry and sum rules, find the modes, and apply Gonze and Lee's formulas."}, "notes": ["Our DFT code calculated the response to a field and the vibrations at Γ by perturbation theory in r²SCAN, for the relaxed crystal."], "structure": {"cell": {"a": 5.394, "b": 6.35, "c": 5.007}, "sites": [["Li", "4a", 0.0821, 0.1243, 0], ["Ga", "4a", 0.0828, 0.6261, -0.0042], ["O", "4a", 0.07, 0.6133, 0.6258], ["O", "4a", 0.0911, 0.1374, 0.6053]], "relaxed_in": "r²SCAN", "starting_structure": "a measured one from the Crystallography Open Database"}, "values": {"electronic_permittivity": 3.11, "static_permittivity": 6.6, "refractive_index": 1.763, "birefringence": 0.032, "lowest_optical_vibration_at_Γ_in_cm⁻¹": 127, "highest_vibration_at_Γ_without_the_longitudinal_shift_in_cm⁻¹": 716, "highest_vibration_at_Γ_with_the_longitudinal_shift_in_cm⁻¹": 777}, "notes_on_the_results": {"notes": ["Electronic permittivity ε∞, with the ions held: 3.15 along a, 3.04 along b and 3.14 along c, with a mean of 3.11. Well below the gap and above the vibrations, the mean gives a refractive index of 1.763, and the birefringence is 0.032.", "Born charges in e, as means over directions: Li +1.02, Ga +2.67, O1 −1.84 (principal values −2.41, −1.68 and −1.44), O2 −1.85 (principal values −2.40, −1.68 and −1.46). For a shift and a field along c they are +1.03, +2.73, −2.22 and −1.54.", "Static permittivity, with the ions free and the cell held: 6.65 along a, 6.12 along b and 7.14 along c, with a mean of 6.63. Of the 3.53 that the ions add to the mean, 0.56 comes from the vibration at 522 cm⁻¹ (kinetic energy 76% O and 19% Ga), 0.41 from that at 425 cm⁻¹ (70% Li and 28% O) and 0.40 from that at 410 cm⁻¹ (83% Li and 13% O). The lowest vibration that adds 0.1 or more is at 299 cm⁻¹ (71% O and 21% Ga), and adds 0.16. The polar vibrations' mean frequency, weighted by what each adds and taken over inverse squares, is 433 cm⁻¹. That leaves out those under 299 cm⁻¹, which together add only 0.08.", "Optical vibrations at Γ, without the longitudinal shift, run from 127 to 716 cm⁻¹, and number 45. The lowest one's kinetic energy is 81% Ga and 18% O, and the highest one's 99% O. With the field that a long polar wave brings, the highest frequency in any direction is 777 cm⁻¹, and that vibration's kinetic energy is 78% O and 15% Ga."]}, "run_times": {"this_calculation": ["Our DFT code, r²SCAN DFPT Γ-point phonons, permittivity and Born charges with their ground state (16 atoms, 54 k-points, 96-point k-mesh for the field's response in a reduced basis, 360-point k-mesh for the sum of the electric susceptibility): 2.1 min on 16 vCPUs (AMD EPYC)."]}}